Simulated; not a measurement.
{"material": "amorphous SiO₂/largely crystalline HfO₂ with an oxide layer of 75% V and 25% Sn", "family": "dipole layers between amorphous silica and largely crystalline hafnia", "design": {"dopant": "Sn", "codopant": "V", "share": 75}, "added_cations_1e14_per_cm2": {"Sn": 1.81, "V": 5.44}, "method": "Learned potentials made this structure. NEP89 quenched the two films, and PET-MAD relaxed them, and then, with every mass set to 25 u, melted the middle of the stack at 5000 K, held it at 3200 K for 4.5 ps, cooled it to 1400 K in 9 ps and then to 100 K, and relaxed it. r²SCAN at 500 eV (PAW, Γ point, dipole correction) then relaxed it for up to 12 steps, towards 0.12 eV/Å. Atoms tagged 0 stayed where the potentials put them, and those tagged 2 moved as one body. The undoped stacks' and crystalline oxides' values were calculated beforehand in the DFT code, with the same PAW files. A threshold shift is the vacuum step of a blank, which is the same stack with a layer of HfO₂, less this stack's.", "check_against_measurements": "This method missed its check: for six elements, differences between mean shifts were 0.32 V off, where 0.25 was allowed and predicting no change gives 0.44. That supports a large change's direction, and not its size. The other quantities are unchecked. No measured shift was compared for Sn. No measured shift was compared for V.", "limits": "There is no silicon channel, gate metal or fixed charge, and the layer was put at the interface by hand. The potentials have no explicit long-range electrostatics. PET-MAD's energies favour large dipoles more than r²SCAN's do, so it probably exaggerates differences between layers. The slab's free faces can set its gap. The melt's height is fixed by an assumed volume for each oxide, which the added thickness mostly repeats.", "note": "This is one small glass. Its step scatters from glass to glass by 0.6 to 1.2 V, depending on the layer, so only the mean of many is a prediction. A state's shares are as the DFT code divides it among the atoms, and another division would give other shares.", "zero_of_the_shifts": "The blank only adds HfO₂ to HfO₂, which should shift nothing, yet its vacuum step lies 0.26 ± 0.05 V from that of the stack with no layer, for an unknown cause. So the zero of these shifts is unsure by about that much, and those from the blank were mostly more negative than the measured ones. This layer's mean shift is negative from the blank and positive from the stack with no layer, so the calculation doesn't show which way it moves a threshold.", "threshold_shift_of_all_cells_V": {"mean": -0.144, "standard_error": 0.078, "cells": 119, "mean_from_the_stack_with_no_layer": 0.134}, "r2SCAN": {"vacuum_step_hafnia_less_silica_eV": -3.525, "slab_gap_eV": 0.379, "highest_filled_state_shares": {"O": 0.94, "Si": 0.06, "Hf": 0.0, "V": 0.0, "Sn": 0.0}, "lowest_empty_state_shares": {"O": 0.27, "Si": 0.01, "Hf": 0.02, "V": 0.71, "Sn": 0.01}, "threshold_shift_V": 1.668, "largest_force_left_eV_per_angstrom": 0.89, "dopants": {"Sn": {"effective_coordination_number": 4.98, "oxygen_bond_angstrom": 2.059, "share_of_its_oxygens_on_Si": 0.0, "share_of_its_oxygens_on_Hf": 0.6}, "V": {"effective_coordination_number": 3.86, "oxygen_bond_angstrom": 1.727, "share_of_its_oxygens_on_Si": 0.17, "share_of_its_oxygens_on_Hf": 0.52}}, "Si_O_Si_bridges": 46, "oxygens_on_one_Si": 5, "O_O_bonds": 0}, "structure_from_the_learned_potentials": {"cell_angstrom": [10.5, 10.5, 30.0], "elements": "O O Si O Si O O O O O Si Si O O O O O O O Si O O Si O O O O O Si O O O O Si O Si O Si O O Si O O O Si O O O Si O Si Si Si Si Si O O O O O O O O O Si Si Si Si O Si O Si Hf O O O Hf Hf O O O O O O Hf Hf O O O O O O O O O O O O O O O Hf Hf O O Hf Hf O O Hf Hf O O O Hf O O Hf Hf Hf O Hf O O O O O Hf O O Hf Hf O Hf O O O O Hf Hf O O Hf Hf O O V O O O V O O O O O O O V O O O Sn O O O Sn O V V V", "tags": "000100110111100000111011001101010000010101100100101111111100111110000000112212212121222121111221222222112111122221221122112121122211211112121112111111111111111111111111111", "positions_angstrom": [[3.497, 2.172, 6.387], [4.709, 10.22, 8.714], [0.591, 2.062, 8.749], [7.449, 2.573, 9.318], [2.102, 1.363, 6.397], [1.678, 7.81, 5.289], [0.785, 2.136, 10.345], [2.53, 3.919, 11.264], [9.574, 1.588, 8.405], [8.567, 0.567, 10.707], [6.918, 3.996, 9.841], [9.5, 5.183, 11.378], [5.633, 3.925, 10.754], [1.025, 2.388, 5.731], [9.637, 4.157, 6.48], [4.038, 8.484, 5.941], [7.383, 0.137, 8.356], [5.687, 0.768, 6.547], [4.562, 7.74, 11.108], [4.15, 4.337, 11.419], [10.315, 6.008, 10.24], [10.448, 8.305, 9.022], [4.662, 1.008, 9.721], [8.145, 4.61, 10.703], [1.365, 6.654, 7.669], [8.922, 6.267, 8.1], [8.169, 7.546, 10.288], [2.315, 7.728, 9.921], [2.509, 8.99, 6.047], [8.372, 8.972, 12.415], [2.26, 10.498, 5.522], [3.461, 1.08, 10.854], [4.19, 7.248, 8.318], [8.236, 1.189, 9.224], [9.948, 6.637, 5.754], [6.011, 10.142, 7.688], [7.526, 5.428, 6.06], [3.772, 6.995, 9.874], [5.747, 3.474, 6.462], [4.833, 0.637, 13.456], [4.978, 2.168, 7.001], [9.04, 6.323, 12.463], [10.454, 4.048, 11.946], [4.911, 2.234, 8.644], [9.001, 5.64, 6.608], [6.593, 7.105, 12.542], [5.216, 6.1, 6.422], [1.629, 1.094, 7.945], [1.231, 3.088, 11.606], [0.963, 3.523, 8.108], [4.996, 6.976, 12.474], [9.443, 7.073, 9.386], [6.232, 0.501, 14.278], [4.593, 1.481, 12.068], [8.03, 7.488, 11.93], [3.874, 5.44, 10.105], [4.437, 5.487, 12.582], [1.394, 2.228, 12.998], [6.573, 4.87, 8.514], [2.074, 9.091, 7.6], [7.403, 0.755, 13.202], [5.775, 1.065, 10.941], [9.954, 0.351, 12.978], [6.291, 9.651, 15.154], [8.531, 0.064, 12.248], [6.244, 4.941, 6.907], [4.938, 7.596, 6.949], [1.471, 7.997, 8.595], [6.199, 8.6, 7.222], [1.042, 6.544, 6.07], [1.518, 5.007, 5.787], [0.704, 3.779, 6.506], [1.426, 8.174, 17.7], [4.779, 0.152, 21.133], [6.389, 6.554, 22.896], [9.889, 4.031, 22.706], [6.404, 1.157, 20.252], [8.139, 5.438, 23.188], [8.135, 9.318, 24.642], [10.39, 8.024, 16.244], [6.389, 4.029, 22.704], [1.099, 10.343, 21.108], [2.889, 6.553, 22.898], [8.044, 0.118, 21.132], [4.638, 5.439, 23.188], [1.137, 0.191, 23.174], [8.142, 6.879, 24.708], [7.698, 2.689, 20.768], [9.888, 1.31, 22.888], [8.323, 0.602, 16.858], [8.598, 7.993, 20.585], [4.349, 8.045, 20.526], [6.487, 1.658, 18.205], [4.636, 9.318, 24.646], [4.639, 6.878, 24.711], [3.034, 1.211, 19.578], [6.386, 9.282, 22.692], [4.637, 4.065, 24.657], [9.889, 6.556, 22.886], [4.636, 1.623, 24.703], [9.889, 9.285, 22.69], [6.389, 8.028, 24.278], [6.417, 4.392, 20.445], [6.394, 1.581, 15.591], [2.889, 9.279, 22.692], [10.189, 0.684, 17.457], [9.767, 2.763, 20.8], [9.747, 1.197, 19.52], [3.366, 5.591, 15.764], [1.137, 5.439, 23.187], [9.889, 8.026, 24.273], [1.139, 4.065, 24.659], [1.138, 1.622, 24.705], [5.507, 7.082, 16.432], [2.889, 8.028, 24.279], [2.888, 1.306, 22.886], [5.104, 2.758, 20.483], [6.514, 10.177, 17.082], [9.888, 2.772, 24.286], [6.388, 2.771, 24.284], [1.168, 5.956, 21.065], [3.045, 3.052, 20.707], [8.137, 4.064, 24.66], [8.192, 5.296, 21.133], [2.887, 4.029, 22.703], [6.442, 9.766, 19.241], [10.011, 9.35, 18.465], [4.637, 0.19, 23.172], [1.134, 6.878, 24.708], [6.388, 1.306, 22.89], [2.996, 1.176, 17.589], [2.982, 6.402, 20.12], [8.138, 1.623, 24.706], [3.001, 9.791, 20.58], [1.972, 8.28, 19.721], [2.892, 8.21, 16.182], [2.608, 6.508, 18.148], [1.137, 9.317, 24.645], [9.774, 6.27, 20.413], [8.138, 0.192, 23.173], [10.015, 4.296, 19.457], [9.474, 2.658, 14.297], [9.74, 9.802, 20.42], [2.888, 2.772, 24.282], [6.48, 6.461, 19.429], [4.356, 7.63, 13.876], [4.048, 7.183, 15.517], [4.703, 4.963, 17.953], [1.678, 10.196, 17.638], [0.942, 4.777, 16.968], [9.132, 7.562, 17.271], [3.217, 3.109, 16.895], [7.123, 4.097, 18.598], [4.515, 5.283, 21.054], [0.972, 2.335, 17.965], [7.719, 8.467, 17.337], [10.255, 6.907, 18.592], [4.374, 2.984, 12.513], [3.172, 4.747, 17.357], [2.657, 4.356, 19.316], [0.572, 0.962, 15.64], [9.09, 2.998, 17.079], [6.575, 5.678, 17.47], [4.515, 0.083, 17.271], [8.461, 6.05, 16.833], [1.177, 2.64, 21.166], [6.423, 8.199, 20.473], [6.691, 3.993, 16.166], [0.012, 3.731, 17.794], [7.259, 2.584, 16.858], [0.109, 1.585, 14.036]]}, "structure_after_r2SCAN": {"cell_angstrom": [10.5, 10.5, 30.0], "elements": "O O Si O Si O O O O O Si Si O O O O O O O Si O O Si O O O O O Si O O O O Si O Si O Si O O Si O O O Si O O O Si O Si Si Si Si Si O O O O O O O O O Si Si Si Si O Si O Si Hf O O O Hf Hf O O O O O O Hf Hf O O O O O O O O O O O O O O O Hf Hf O O Hf Hf O O Hf Hf O O O Hf O O Hf Hf Hf O Hf O O O O O Hf O O Hf Hf O Hf O O O O Hf Hf O O Hf Hf O O V O O O V O O O O O O O V O O O Sn O O O Sn O V V V", "tags": "000100110111100000111011001101010000010101100100101111111100111110000000112212212121222121111221222222112111122221221122112121122211211112121112111111111111111111111111111", "positions_angstrom": [[3.497, 2.172, 6.387], [4.709, 10.22, 8.714], [0.591, 2.062, 8.749], [7.452, 2.56, 9.392], [2.102, 1.363, 6.397], [1.678, 7.81, 5.289], [0.784, 2.171, 10.352], [2.494, 4.019, 11.362], [9.574, 1.588, 8.405], [8.681, 0.512, 10.658], [6.908, 4.003, 9.845], [9.486, 5.165, 11.399], [5.623, 3.951, 10.759], [1.025, 2.388, 5.731], [9.637, 4.157, 6.48], [4.038, 8.484, 5.941], [7.383, 0.137, 8.356], [5.687, 0.768, 6.547], [4.644, 7.762, 10.994], [4.152, 4.395, 11.424], [10.308, 5.982, 10.265], [10.448, 8.305, 9.022], [4.634, 1.014, 9.674], [8.131, 4.61, 10.733], [1.365, 6.654, 7.669], [8.922, 6.267, 8.1], [8.195, 7.539, 10.31], [2.308, 7.732, 9.933], [2.509, 8.99, 6.047], [8.463, 8.968, 12.441], [2.26, 10.498, 5.522], [3.407, 1.153, 10.768], [4.19, 7.248, 8.318], [8.236, 1.189, 9.224], [9.948, 6.637, 5.754], [6.011, 10.142, 7.688], [7.526, 5.428, 6.06], [3.76, 6.997, 9.84], [5.747, 3.474, 6.462], [4.778, 0.606, 13.265], [4.978, 2.168, 7.001], [9.028, 6.305, 12.493], [10.421, 4.011, 12.023], [4.911, 2.234, 8.644], [9.001, 5.64, 6.608], [6.598, 7.21, 12.576], [5.216, 6.1, 6.422], [1.629, 1.094, 7.945], [1.225, 3.13, 11.583], [0.963, 3.523, 8.108], [5.013, 7.047, 12.389], [9.46, 7.058, 9.381], [6.224, 0.597, 13.977], [4.534, 1.546, 11.954], [8.055, 7.493, 11.939], [3.842, 5.451, 10.114], [4.492, 5.553, 12.579], [1.514, 2.139, 12.922], [6.573, 4.87, 8.514], [2.074, 9.091, 7.6], [7.468, 0.849, 13.003], [5.74, 1.095, 10.89], [10.034, 0.316, 13.001], [6.37, 9.77, 14.867], [8.615, 0.041, 12.185], [6.244, 4.941, 6.907], [4.938, 7.596, 6.949], [1.471, 7.997, 8.595], [6.199, 8.6, 7.222], [1.042, 6.544, 6.07], [1.518, 5.007, 5.787], [0.704, 3.779, 6.506], [1.073, 8.248, 17.356], [4.326, 0.343, 20.624], [6.011, 6.686, 22.409], [9.511, 4.162, 22.219], [6.001, 1.358, 19.835], [7.761, 5.57, 22.701], [7.757, 9.449, 24.155], [10.067, 8.23, 15.788], [6.011, 4.161, 22.217], [0.766, 10.55, 20.615], [2.511, 6.685, 22.411], [7.684, 0.276, 20.648], [4.26, 5.571, 22.701], [0.759, 0.323, 22.687], [7.764, 7.01, 24.221], [7.325, 2.869, 20.304], [9.51, 1.442, 22.401], [8.115, 0.836, 16.554], [8.27, 8.187, 20.086], [3.939, 8.228, 19.936], [6.164, 1.9, 17.796], [4.258, 9.45, 24.159], [4.261, 7.01, 24.224], [2.678, 1.52, 18.968], [6.008, 9.413, 22.206], [4.259, 4.196, 24.17], [9.511, 6.688, 22.399], [4.259, 1.754, 24.216], [9.511, 9.416, 22.204], [6.012, 8.16, 23.792], [6.039, 4.58, 19.977], [6.322, 1.81, 15.162], [2.511, 9.411, 22.205], [9.86, 0.816, 17.11], [9.393, 2.98, 20.279], [9.379, 1.352, 19.066], [3.113, 5.752, 15.457], [0.76, 5.57, 22.7], [9.511, 8.158, 23.786], [0.761, 4.197, 24.172], [0.76, 1.754, 24.218], [5.02, 7.461, 16.305], [2.511, 8.159, 23.792], [2.51, 1.437, 22.4], [4.744, 2.961, 20.023], [6.29, 10.429, 16.731], [9.511, 2.904, 23.799], [6.01, 2.903, 23.798], [0.733, 5.904, 20.624], [2.643, 3.156, 20.175], [7.759, 4.196, 24.174], [7.861, 5.454, 20.648], [2.509, 4.161, 22.216], [6.009, 9.975, 18.794], [10.017, 9.599, 18.079], [4.259, 0.321, 22.685], [0.756, 7.009, 24.221], [6.01, 1.438, 22.403], [2.668, 1.201, 16.949], [2.557, 6.561, 19.756], [7.76, 1.754, 24.22], [2.579, 9.948, 19.858], [1.3, 8.2, 19.585], [2.401, 8.381, 15.69], [2.27, 6.708, 17.78], [0.759, 9.449, 24.158], [9.413, 6.448, 19.926], [7.76, 0.324, 22.686], [9.602, 4.472, 18.898], [9.916, 2.447, 14.554], [9.428, 9.948, 20.004], [2.51, 2.903, 23.795], [6.163, 6.67, 19.03], [4.215, 7.826, 13.652], [3.658, 7.391, 15.216], [4.32, 5.149, 17.722], [2.152, 9.893, 17.86], [0.608, 5.049, 16.502], [8.75, 7.637, 16.659], [2.866, 3.262, 16.538], [6.76, 4.359, 18.128], [4.163, 5.472, 20.601], [0.427, 2.59, 17.388], [7.525, 8.693, 17.109], [9.733, 7.014, 18.026], [4.347, 3.016, 12.497], [2.818, 4.871, 17.025], [2.2, 4.523, 18.856], [1.005, 0.672, 15.696], [8.506, 3.559, 16.426], [6.104, 5.966, 17.063], [4.323, 0.42, 16.501], [7.872, 6.286, 16.082], [0.78, 2.776, 20.684], [6.014, 8.405, 19.999], [5.934, 4.267, 15.798], [-0.46, 4.016, 17.188], [6.798, 2.978, 16.463], [0.436, 1.369, 14.021]]}, "run_times": ["melt and quench of 2 cells with the learned potential PET-MAD, 64 runs (171 atoms): 2,137 to 6,844 s each on 4 vCPUs (AMD EPYC, Intel Xeon).", "r²SCAN relaxation, 128 runs (171 atoms): 112 to 1,856 s each on 16 vCPUs (AMD EPYC, Intel Xeon).", "HSE06 single point, 4 runs (171 atoms): 634 to 1,281 s each on 16 vCPUs (AMD EPYC, Intel Xeon)."]}